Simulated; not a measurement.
{"formula": "Sc4Mg3Ag2", "space_group": "C2/m", "property": "electric field gradients and quadrupole couplings", "method": {"name": "r²SCAN", "program": "dft", "known_error": "In our tests on 74 crystals, none a known magnet or with a U, 83 quadrupole couplings lay typically 10% from the measured ones, but small ones can be far off, and in four salts with nearly degenerate d orbitals Fe's Mössbauer splittings were mostly 1.6 to 3 times too large."}, "notes": ["The gradients are for atoms at rest. Vzz is the tensor's principal value of largest size. A coupling is the size of eQVzz/h, for the isotope's tabulated quadrupole moment Q (Stone, IAEA, INDC(NDS)-0833, 2021). A site's number counts its element's sites in the structure's order.", "The gradients are those of the magnetic state, whose order, uneven filling of the orbitals or slight distortion can give a site a gradient or an asymmetry that the structure's symmetry forbids. Where it makes a site's atoms differ, the largest is given. An NQR line leaves out the hyperfine field of that order, which would split it."], "caution": "Some of these results are doubtful; see the notes after them.", "structure": {"cell": {"a": 11.479, "b": 3.237, "c": 11.077, "beta": 107.49}, "sites": [["Sc", "4i", 0.012, 0, 0.3524], ["Sc", "4i", 0.319, 0, 0.1254], ["Mg", "2a", 0, 0, 0], ["Mg", "4i", 0.2979, 0, 0.4039], ["Ag", "4i", 0.3643, 0, 0.799]], "relaxed_in": "r²SCAN", "starting_structure": "a calculated one from the Alexandria database"}, "values": {"sites": {"Sc1": {"Vzz_1e21_V_per_m2": 0.71, "asymmetry": 0.47, "Vzz_axis": "at 89° to its shortest bond (to Ag)", "isotope": "45Sc", "quadrupole_coupling_size_MHz": 3.8, "highest_NQR_line_MHz": 0.796}, "Sc2": {"Vzz_1e21_V_per_m2": -0.5, "asymmetry": 0.89, "Vzz_axis": "along b (towards a neighbouring Sc)", "isotope": "45Sc", "quadrupole_coupling_size_MHz": 2.66, "highest_NQR_line_MHz": 0.521}, "Mg1": {"Vzz_1e21_V_per_m2": 0.69, "asymmetry": 0.7, "isotope": "25Mg", "quadrupole_coupling_size_MHz": 3.34, "highest_NQR_line_MHz": 0.928}, "Mg2": {"Vzz_1e21_V_per_m2": 0.75, "asymmetry": 0.66, "isotope": "25Mg", "quadrupole_coupling_size_MHz": 3.63, "highest_NQR_line_MHz": 1.01}, "Ag": {"Vzz_1e21_V_per_m2": 4.53, "asymmetry": 0.69}}}, "ground_state": {"method": "r²SCAN", "program": "dft", "energy_above_hull_meV_per_atom": 98, "magnetic_order": "antiferromagnetic"}, "notes_on_the_results": {"notes": ["At Mg1, Mg2 and Ag, a coarser mesh of k-points may change the gradient by up to a quarter, or by 0.04 × 10²¹ V/m² where it is small.", "Where the asymmetry is near 1, Vzz's sign and axis say little.", "The remaining notes are on the crystal's structure and ground state.", "DFT often gives a metal weak moments that the real one lacks, so this one's may not be real."]}, "run_times": {"this_property": ["r²SCAN single point with electric field gradients, 2 runs (18 atoms, spin-polarised): 63 s (270 k-points) and 2.3 min (480 k-points) on 16 vCPUs."]}}